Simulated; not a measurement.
{"formula": "Ag2HfBr6", "space_group": "R-3", "property": "Bader charges", "method": {"name": "r²SCAN+rVV10, with Bader's analysis of the density", "program": "our DFT code", "known_error": "In our tests on over 100 crystals, our DFT code's and VASP's mean charges of an element differed by 0.01 e in the median, and by about 0.3 e at most, in perchlorates, where our DFT code's match a calculation with all the electrons."}, "notes": ["A Bader charge is not an oxidation state: in a salt it's usually smaller, and in an alloy it also counts how the atoms share the space.", "Our own script averages the atoms' charges, and gives any maximum of the density on a bond between two like atoms of a non-metal or metalloid to those atoms.", "The values leave out spin–orbit coupling.", "The remaining notes are on the crystal's structure and ground state.", "r²SCAN+rVV10 puts Cu's and Ag's filled d levels too high, so such a compound's gap is typically 1 to 2 eV too narrow, and can close.", "With spin–orbit coupling a gap in r²SCAN+rVV10 is usually too narrow, so it needn't be nearer the real one than the gap without."], "values": {"mean_charges_e": {"Ag": 0.54, "Hf": 2.31, "Br": -0.57}, "mean_basin_volumes_Å3": {"Ag": 20.8, "Hf": 12.5, "Br": 32.8}}, "structure": {"cell": {"a": 6.863, "c": 18.431}, "sites": [["Ag", "6c", 0, 0, 0.1982], ["Hf", "3a", 0, 0, 0], ["Br", "18f", 0.0044, 0.375, 0.748]], "relaxed_in": "r²SCAN+rVV10", "starting_structure": "a calculated one from the Alexandria database"}, "ground_state": {"method": "r²SCAN+rVV10", "program": "our DFT code", "energy_above_hull_meV_per_atom": 5, "magnetic_order": "none"}, "run_times": {"this_property": ["Our DFT code, r²SCAN+rVV10 single point with Bader charges (9 atoms, 196 k-points): 32 s on 4 vCPUs (Intel Xeon)."]}}